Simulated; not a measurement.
{"formula": "CaSeO3", "space_group": "P2_1/c", "property": "surface energy and band edges", "of": {"face": "(1 0 0)", "termination": "O, with Se at 0.22 Å beneath it as cut"}, "method": {"name": "r²SCAN on a slab, with HSE06 for the band edges that are marked so", "program": "dft", "known_error": "In our tests on ten faces, ionisation energies were on average 0.4 eV off in HSE06 and 0.8 in r²SCAN, and up to 1.1 and 1.7 too low (MgO), and seven faces' affinities 0.3 and 0.4 eV off on average, and up to 0.9 and 1.2; the surface energy is untested."}, "notes": ["The cut breaks 7.2 Ca–O (2.46 Å) bonds per nm², for the two new faces together.", "The slab is bare and stoichiometric. A learned potential (PET-OMat) chose its cut and starting positions, from which r²SCAN relaxed it, with its middle held. A reconstruction may have been missed.", "The remaining notes are on the crystal's structure and ground state.", "The gap in r²SCAN is typically 20 to 30% too narrow, by our tests."], "caution": "The crystal's structure or ground state is in some doubt; see the notes after the results.", "values": {"surface_energy_J_per_m2": 0.27, "ionisation_energy_eV": 6.16, "electron_affinity_eV": 1.34, "ionisation_energy_hse06_eV": 6.76, "electron_affinity_hse06_eV": 0.93, "gap_at_face_eV": 4.82, "tensile_surface_stress_averaged_over_directions_N_per_m": 1.1, "outer_atoms_move_out_from_slab_middle_A": {"O": -0.12}}, "structure": {"cell": {"a": 6.4, "b": 6.795, "c": 8.184, "beta": 127.21}, "sites": [["Ca", "4e", 0.1502, 0.1282, 0.3757], ["Se", "4e", 0.3548, 0.6624, 0.5976], ["O", "4e", 0.0862, 0.6853, 0.9812], ["O", "4e", 0.2108, 0.028, 0.9307], ["O", "4e", 0.3972, 0.5837, 0.8129]], "relaxed_in": "r²SCAN", "starting_structure": "a calculated one from the Materials Project", "slab": {"atoms": 60, "thickness_A": 15.3, "surface_cell": {"a": 6.8, "b": 8.18, "gamma": 90.0}}}, "ground_state": {"method": "r²SCAN", "program": "dft", "energy_above_hull_meV_per_atom": 0, "magnetic_order": "none"}, "notes_on_the_results": {"notes": ["The remaining notes are on the crystal's structure and ground state.", "Learned potentials relaxed some other structures of this formula and put them higher, and DFT didn't calculate them, so one may still be lower."]}, "run_times": {"this_property": ["The learned potential PET-OMat, first guess at the structure, which DFT may not use (20 atoms): 13 s on 4 vCPUs (AMD EPYC).", "The learned potential PET-OMat, screening and relaxations of candidate slabs, 3 runs (at most 128 atoms): from 97 s (1 face) to 7.0 min (14 faces) on 16 vCPUs (Intel Xeon), summing to 11 min.", "r²SCAN relaxation in a fixed cell, 6 runs (cell with vacuum): from 18 s (40 atoms, 9 k-points, 6 steps) to 47 s (60 atoms, 9 k-points, 7 steps) on 16 vCPUs (AMD EPYC), summing to 3.3 min.", "r²SCAN single point, 6 runs (cell with vacuum): from 12 s (40 atoms, 9 k-points) to 38 s (60 atoms, 12 k-points) on 16 vCPUs (AMD EPYC), summing to 2.1 min.", "r²SCAN single point, 6 runs: from 11 s (20 atoms, 36 k-points) to 39 s (40 atoms, 4 k-points, cell with vacuum) on 4 vCPUs (AMD EPYC), summing to 2.6 min.", "r²SCAN single point with band energies, 3 runs (60 atoms, cell with vacuum): from 61 s (9 k-points, bands at 16 k-points) to 77 s (12 k-points, bands at 16 k-points) on 16 vCPUs (AMD EPYC), summing to 3.5 min.", "r²SCAN single point with band energies, 2 runs (20 atoms, bands at 1 k-point): 13 s (24 k-points) and 14 s (3×3×3 k-mesh) on 4 vCPUs (AMD EPYC).", "HSE06 single point with band energies (20 atoms, 3×3×3 k-mesh, bands at 6 k-points): 28 s on 16 vCPUs (AMD EPYC).", "HSE06 single point, 3 runs (40 atoms, 4 k-points, cell with vacuum): 8.0 to 8.5 min each on 16 vCPUs (AMD EPYC), summing to 25 min.", "Together these used 12 vCPU-hours.", "These runs were for 3 cuts of its faces together."]}}